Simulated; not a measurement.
{"formula": "Na3TaS4", "space_group": "Fdd2", "property": "band gap", "method": {"name": "HSE06, without phonons or spin–orbit coupling, but for the values that name the coupling", "program": "dft", "known_error": "In our tests on 150 semiconductors to which it gave 1 to 4 eV, HSE06 missed the measured gap by 0.3 eV on average, and was up to about 1 eV too narrow in ionic ones."}, "notes": ["The change that spin–orbit coupling makes to the gap is from HSE06 made self-consistent with it."], "structure": {"cell": {"a": 27.12, "b": 28.482, "c": 7.916}, "sites": [["Na", "8a", 0, 0, 0], ["Na", "8a", 0, 0, 0.4833], ["Na", "16b", 0.0028, 0.2469, 0.0132], ["Na", "16b", 0.026, 0.377, 0.7275], ["Na", "16b", 0.0937, 0.144, 0.3671], ["Na", "16b", 0.1105, 0.3434, 0.157], ["Na", "16b", 0.1208, 0.4725, 0.2209], ["Ta", "16b", 0.0104, 0.1147, 0.7969], ["Ta", "16b", 0.1232, 0.0069, 0.2922], ["S", "16b", -0.0002, 0.3447, 0.0534], ["S", "16b", 0.0501, 0.1586, 0.9943], ["S", "16b", 0.0545, 0.0488, 0.7444], ["S", "16b", 0.0566, 0.0535, 0.2485], ["S", "16b", 0.0645, 0.4062, 0.4063], ["S", "16b", 0.0754, 0.2868, 0.7427], ["S", "16b", 0.0836, 0.2494, 0.2959], ["S", "16b", 0.0961, 0.436, 0.8879]], "relaxed_in": "r²SCAN", "starting_structure": "a calculated one from the Materials Project"}, "values": {"band_gap_eV": 3.62, "gap_type": "direct", "valence_top_at": "Γ", "conduction_bottom_at": "Γ", "least_direct_gap_eV": 3.62, "band_gap_with_spin_orbit_eV": 3.61, "least_direct_gap_with_spin_orbit_eV": 3.61}, "ground_state": {"method": "r²SCAN", "program": "dft", "energy_above_hull_meV_per_atom": 0, "band_gap_eV": 3.0, "band_gap_with_spin_orbit_eV": 2.98, "magnetic_order": "none"}, "run_times": {"this_property": ["HSE06 single point with band energies (64 atoms, 3 k-points, bands at 5 k-points): 2.7 min on 32 vCPUs (Intel Xeon).", "HSE06 single point (64 atoms, 3 k-points): 52 s on 32 vCPUs (Intel Xeon).", "HSE06+SOC single point (64 atoms, 3 k-points): 4.6 min on 32 vCPUs (Intel Xeon).", "Together these used 4.4 vCPU-hours."]}}